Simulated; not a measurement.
{"formula": "AgZn2InS4", "space_group": "I-42m", "property": "piezoelectric response", "method": {"name": "r²SCAN, from the Berry phases and stresses of strained cells, the Born charges and the vibrations at Γ, at 0 K", "program": "dft", "known_error": "In our tests of r²SCAN on three crystals like wurtzite, d₃₃ was 2 to 20% from the measured one, and a soft crystal's coefficients, or those whose electrons' and atoms' parts largely cancel, can be much further off."}, "notes": ["The coefficients are the independent ones of one domain, in Voigt's notation, with x along a and y in the plane of a and b. e is for a held strain, and d for a free crystal.", "The remaining notes are on the crystal's structure and ground state.", "r²SCAN puts Cu's and Ag's filled d levels too high, so such a compound's gap is typically 0.6 to 1.1 eV too narrow, and can close."], "caution": "Some of these results are doubtful; see the notes after them.", "structure": {"cell": {"a": 5.588, "c": 11.236}, "sites": [["Ag", "2a", 0, 0, 0], ["Zn", "4d", 0, 0.5, 0.25], ["In", "2b", 0, 0, 0.5], ["S", "8i", 0.2455, 0.2455, 0.3637]], "relaxed_in": "r²SCAN", "starting_structure": "a calculated one, made by putting other elements into a structure from the Materials Project or the Crystallography Open Database and relaxing it with the learned potential PET-OMat"}, "values": {"largest_longitudinal_e_C_per_m2": 0.22, "largest_longitudinal_d_pC_per_N": 3.4, "largest_shear_d_pC_per_N": 6.4, "size_of_hydrostatic_d_pC_per_N": 0.0, "largest_longitudinal_g_mV_m_per_N": 41.8, "largest_thickness_coupling_k2_percent": 0.5, "largest_shear_thickness_coupling_k2_percent": 1.6, "largest_clamped_film_e31f_C_per_m2": 0.22, "largest_harvesting_figure_GPa": 0.6, "e_C_per_m2": {"e14": -0.21, "e36": -0.17}, "d_pC_per_N": {"d14": -6.4, "d36": -5.0}, "elastic_constants_GPa": {"C11": 86.5, "C12": 58.7, "C13": 60.6, "C33": 92.0, "C44": 32.2, "C66": 33.9}}, "ground_state": {"method": "r²SCAN", "program": "dft", "energy_above_hull_meV_per_atom": 18, "magnetic_order": "none"}, "notes_on_the_results": {"notes": ["The longitudinal e is largest in size along (x, y, z) = (0.58, 0.58, 0.58), at −0.22 C/m². Of that, +0.73 comes from the electrons with the atoms held, and −0.95 from the atoms' shifts.", "A plate's most nearly longitudinal thickness vibration has a coupling k² of up to 0.5%, with the plate's normal along (x, y, z) = (0.58, 0.58, 0.57). Along it, the static permittivity with the cell held is 9.1, and the stiffness against stretching is 113 GPa. A shear thickness vibration's k² is up to 1.6%, with the normal along the lattice's [110]. Its motion is along (x, y, z) = (0.00, 0.00, 1.00), with an e of 0.21 C/m² in size and a stiffness at zero field of 32.2 GPa. The static permittivity along that normal is 9.1.", "In a film that its substrate holds in the plane, the transverse coefficient e₃₁,f, which is the charge on its faces for a stretch in the plane, is up to 0.22 C/m² in size, with the film's normal along (x, y, z) = (0.58, 0.58, 0.57). With that normal, e₃₁,f is +0.22 C/m² for a stretch along (x, y, z) = (−0.41, −0.41, 0.82), against +0.19 for one across that. Of the +0.22, −0.68 comes from the electrons with the atoms held, and +0.90 from the atoms' shifts, to which the vibration at 246 cm⁻¹ (71% S and 18% Zn, by kinetic energy) gives +0.53. The harvesting figure e₃₁,f²/ε is up to 0.6 GPa, with the normal along (x, y, z) = (0.58, 0.58, 0.57), where the film's relative permittivity is 9.2.", "In size, the largest longitudinal d is 3.4 pC/N, along (x, y, z) = (0.58, 0.58, 0.58). The largest voltage coefficient g of a plate with electrodes on its faces, which is d over the free crystal's permittivity, both along its normal, is 41.8 mV m/N, along (x, y, z) = (0.58, 0.58, 0.57). The largest shear coefficient of any cut is 6.4 pC/N in size, with the field along a, and the shear in the plane normal to the field. The crystal isn't polar, so an equal pressure on all sides gives no polarisation.", "The electrons' and the atoms' parts largely cancel, so e and the figures that follow from it are rough."]}, "run_times": {"this_property": ["r²SCAN DFPT Γ-point phonons, permittivity and Born charges with their ground state (8 atoms, 5×5×5 k-mesh, 7×7×7 k-mesh for the density and further k-points of its own for the field's response): 28 s on 16 vCPUs (AMD EPYC).", "r²SCAN single point with Berry-phase polarisation, 5 runs (8 atoms, 6×6×6 k-mesh): 28 to 43 s each on 4 vCPUs (AMD EPYC), summing to 3.0 min.", "Together these used 19 vCPU-minutes."]}}